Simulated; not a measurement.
{"formula": "C12H15NO2", "space_group": "P2_1", "property": "effective masses", "method": {"name": "r²SCAN+rVV10 without spin–orbit coupling or phonons, as the bare bands' conductivity masses, averaged over each edge's carriers at 300 K", "program": "The DFT code and BoltzTraP2 26.3.1"}, "notes": ["A carrier's mass is the harmonic mean over directions.", "The distance to the next band is the least at one k-point, among the states within 0.1 eV of the edge.", "A density-of-states mass gives the effective density of states at 300 K, and can lie under the conductivity mass where a band isn't parabolic.", "Coordinates of k are in the reciprocal axes of the conventional cell.", "The remaining notes are on the crystal's structure and ground state.", "In a crystal of molecules, the gap in r²SCAN+rVV10 was typically 35 to 45% narrower than by G₀W₀ in our tests."], "structure": {"cell": {"a": 6.055, "b": 7.269, "c": 11.166, "beta": 97.67}, "sites": [["C", "2a", 0.0077, 0, 0.4981], ["C", "2a", 0.0673, 0.0985, 0.3007], ["C", "2a", 0.0748, 0.5282, 0.6227], ["C", "2a", 0.0618, 0.6195, 0.1692], ["C", "2a", 0.1005, 0.5111, 0.0571], ["C", "2a", 0.2016, 0.6631, 0.8715], ["C", "2a", 0.2279, 0.0418, 0.5418], ["C", "2a", 0.2864, 0.1446, 0.3428], ["C", "2a", 0.2831, 0.6672, 0.2447], ["C", "2a", 0.3662, 0.1156, 0.4641], ["C", "2a", 0.4364, 0.7679, 0.1685], ["C", "2a", 0.4663, 0.6578, 0.0557], ["H", "2a", 0.0305, 0.2455, 0.8581], ["H", "2a", 0.0422, 0.0367, 0.7786], ["H", "2a", 0.0548, 0.9828, 1.0006], ["H", "2a", 0.1006, 0.4409, 0.4422], ["H", "2a", 0.1791, 0.3793, 0.0851], ["H", "2a", 0.2456, 0.4941, 0.6565], ["H", "2a", 0.2551, 0.7502, 0.3228], ["H", "2a", 0.2908, 0.0136, 0.6354], ["H", "2a", 0.3944, 0.1969, 0.2807], ["H", "2a", 0.3635, 0.539, 0.2791], ["H", "2a", 0.3682, 0.904, 0.1428], ["H", "2a", 0.3995, 0.2892, 0.7793], ["H", "2a", 0.4466, 0.029, 0.9174], ["H", "2a", 0.4384, 0.233, 1.0044], ["H", "2a", 0.5378, 0.1502, 0.4968], ["O", "2a", 0.0081, 0.1065, 0.1762], ["O", "2a", 0.3217, 0.7533, 0.8143], ["N", "2a", 0.2505, 0.6107, 0.9876]], "relaxed_in": "r²SCAN+rVV10", "starting_structure": "a measured one from the Crystallography Open Database"}, "values": {"electron_mass_mₑ": 4.4, "electron_masses_by_direction_mₑ": {"along b": 2.6, "at 4° from a": 4.1, "at 4° from the normal to the ab plane": 17}, "electron_density_of_states_mass_mₑ": 4.7, "effective_density_of_conduction_states_at_300_K_per_cm3": 2.6e+20, "conduction_bottom_at": "zone-boundary point k = (0.5, 0, 0)", "distance_to_the_next_conduction_band_eV": 0.23, "hole_mass_mₑ": 14, "hole_masses_by_direction_mₑ": {"along b": 6.5, "normal to the bc plane": 22, "along c": 50}, "hole_density_of_states_mass_mₑ": 9.5, "effective_density_of_valence_states_at_300_K_per_cm3": 7.4e+20, "valence_top_at": "zone-boundary point k = (0.5, 0, −0.5)", "distance_to_the_next_valence_band_eV": 0.0}, "ground_state": {"method": "r²SCAN+rVV10", "program": "dft", "energy_above_hull_meV_per_atom": 141, "magnetic_order": "none"}, "notes_on_the_results": {"notes": ["The valence band comes within 0.02 eV of its top at the zone-boundary point k = (0.5, 0, 0) too.", "The remaining notes are on the crystal's structure and ground state.", "Its volume ends 9% smaller than in the measured structure from which it began. The calculation leaves out thermal and zero-point expansion."], "on_the_method": {"known_error": "We have no test on crystals of molecules or on bands as narrow as its electrons' and holes', whose masses depend strongly on the functional, and whose real carriers often hop as small polarons."}}, "run_times": {"this_property": ["r²SCAN+rVV10 single point with band energies, 5 runs (60 atoms, 24 k-points): from 33 s (bands at 38 k-points) to 92 s (bands at 320 k-points) on 16 vCPUs, summing to 5.5 min.", "BoltzTraP2, band interpolation and Boltzmann transport (60 atoms, 8 bands, 345 irreducible k-points): 4 s on 4 vCPUs (AMD EPYC).", "Together these used 89 vCPU-minutes."]}}